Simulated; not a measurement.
{"formula": "Bi4Ge3O12", "space_group": "I-43d", "property": "lattice thermal conductivity", "of": {"temperature_K": 300}, "method": {"name": "the phonons' Boltzmann equation with three-phonon, four-phonon and isotope scattering, and wave-like tunnelling between branches, on forces from r²SCAN", "program": "The DFT code, phono3py 4.13 and FourPhonon 1.3, with our own scripts for the force constants", "known_error": "Our test against measurement left out runs that failed such a check."}, "notes": ["Wavevectors q are in the reciprocal axes of the conventional cell.", "The vibrations are calculated without spin–orbit coupling, which can shift them with such heavy atoms.", "The remaining notes are on the crystal's structure and ground state.", "With spin–orbit coupling a gap in r²SCAN is usually too narrow, so it needn't be nearer the real one than the gap without."], "caution": "Some of these results are doubtful; see the notes after them.", "values": {"conductivity_W_per_m_K": null}, "structure": {"cell": {"a": 10.543}, "sites": [["Bi", "16c", 0.0865, 0.0865, 0.0865], ["Ge", "12a", 0.375, 0, 0.25], ["O", "48e", 0.0383, 0.1238, 0.6804]], "relaxed_in": "r²SCAN", "starting_structure": "a measured one from the Crystallography Open Database"}, "ground_state": {"method": "r²SCAN", "program": "dft", "energy_above_hull_meV_per_atom": 0, "magnetic_order": "none"}, "notes_on_the_results": {"notes": ["The conductivity isn't settled, since the mesh of phonons is too coarse for it.", "The solution itself came to 2.09 W/(m K), as a mean over directions. That and the figures below may be far off, and count as no values. The force constants were fitted to the forces in 38 randomly displaced supercells, with Born charges found by perturbation theory with r²SCAN.", "The heat capacity is 2.10 MJ/(m³ K). In displacements as large as classical thermal motion's, the cubic forces are 15% of the harmonic ones. The strongest bonds set that figure, which says little of a loosely held atom. Over all the modes, most of which carry little heat, the phonons' widths are on average 2.8% of their frequencies. Four-phonon collisions make 12% of the scattering of those that carry the heat.", "Half of the heat is carried by phonons below 32 cm⁻¹, and nine tenths below 93, in a spectrum that reaches 813 and whose widest gap runs from 452 to 695. Half is carried by free paths of over 61 nm, in modes that hold 0.32% of the heat capacity. Half is carried by phonons that are faster than 2.2 km/s, and half by those that live longer than 24 ps. These medians follow whichever modes still carry the heat, so more scattering can raise them.", "By frequency, in steps of 25 cm⁻¹ from zero, the shares of the heat are 42, 40, 6, 2, 2, 1, 1, 1 and 1%, with 4% above 225. By branch, counted from the lowest at each wavevector, the first 6 carry 29, 33, 21, 0, 2 and 0%, and the other 108 together 15%.", "These are the 8 modes with the largest shares of the heat on this mesh of 125 wavevectors, each with its number of equivalent wavevectors, its frequency, speed and lifetime, and their joint share: branch 1 at q = (1/5, 1/5, 0), ×12, 22 cm⁻¹, 2.4 km/s, 54 ps, 21.8%; branch 2 at q = (1/5, 1/5, 0), ×12, 22 cm⁻¹, 2.2 km/s, 56 ps, 20.4%; branch 3 at q = (1/5, 1/5, 0), ×12, 34 cm⁻¹, 3.2 km/s, 24 ps, 17.3%; branch 2 at q = (2/5, 1/5, 1/5), ×24, 35 cm⁻¹, 1.7 km/s, 19 ps, 6.0%; branch 3 at q = (2/5, 0, 0), ×6, 46 cm⁻¹, 2.6 km/s, 14 ps, 3.0%; branch 1 at q = (2/5, 0, 0), ×6, 28 cm⁻¹, 1.8 km/s, 24 ps, 2.5%; branch 2 at q = (2/5, 0, 0), ×6, 28 cm⁻¹, 1.8 km/s, 24 ps, 2.5%; branch 1 at q = (2/5, 1/5, 1/5), ×24, 32 cm⁻¹, 1.2 km/s, 13 ps, 2.2%. The modes nearest Γ also stand for the longer waves that the mesh misses, so their shares, and those of the lowest frequencies, depend on the mesh.", "It would be 11% higher without four-phonon scattering, 1% higher with one isotope of each element, and the same by relaxation times. Tunnelling between modes gives 20% of it, or 0.41 W/(m K), which is left out of the shares of the heat above. Tunnelling isn't calculated again for any figure in grains, with one isotope or without four-phonon scattering. Our own correction for the longest sound waves, which phono3py's mesh samples poorly, gives 22% of the conductivity. In grains of 100 nm, whose walls scatter every phonon, it is 1.37 W/(m K), or 66% as much.", "A separate calculation of its harmonic spectrum, by frozen waves, found no imaginary mode at its own wavevectors.", "The remaining notes are on the crystal's structure and ground state.", "The ground state's band edges weren't searched for again with spin–orbit coupling, so its gap with that may be too wide.", "Without spin–orbit coupling, a wide gap in r²SCAN of an oxide of Bi is typically within about 10% of the measured edge of absorption."]}, "run_times": {"this_property": ["Drawing of randomly displaced supercells: 2 s on 4 vCPUs (Intel Xeon).", "r²SCAN single point, 42 runs: from 17 s (114 atoms, 2 k-points) to 2.7 min (190 atoms, 4 k-points) on 16 vCPUs (AMD EPYC), summing to 50 min.", "r²SCAN DFPT permittivity and Born charges with their ground state (38 atoms, 3×3×3 k-mesh): 87 s on 16 vCPUs (AMD EPYC).", "phono3py and FourPhonon, phonon Boltzmann transport with three-phonon scattering and randomly sampled four-phonon processes, after a fit of force constants to given forces (38 atoms, 125 three-phonon q-points): 2.7 min on 16 vCPUs (AMD EPYC).", "Together these used 14 vCPU-hours."]}}